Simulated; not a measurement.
{"formula": "C7H6ClNO5", "space_group": "P-1", "property": "Bader charges", "method": {"name": "r²SCAN+rVV10, with Bader's analysis of the density", "program": "our DFT code", "known_error": "In our tests on over 100 crystals, our DFT code's and VASP's mean charges of an element differed by 0.01 e in the median, and by about 0.3 e at most, in perchlorates, where our DFT code's match a calculation with all the electrons."}, "notes": ["Sites are numbered by element in the order of the structure's list, and are given only where an element's atoms differ by 0.05 e or more.", "A Bader charge is not an oxidation state: in a salt it's usually smaller, and in an alloy it also counts how the atoms share the space.", "Our own script averages the atoms' charges, and gives any maximum of the density on a bond between two like atoms of a non-metal or metalloid to those atoms.", "The remaining notes are on the crystal's structure and ground state.", "In a crystal of molecules, the gap in r²SCAN+rVV10 was typically 35 to 45% narrower than by G₀W₀ in our tests."], "values": {"mean_charges_e": {"C": 0.31, "H": 0.39, "O": -0.94, "N": 0.38, "Cl": -0.19}, "charges_of_unlike_sites_e": {"C1": 0.04, "C2": 0.09, "C3": 0.01, "C4": 0.02, "C5": 0.24, "C6": 0.06, "C7": 1.72, "H1": 0.13, "H2": 0.12, "H3": 0.15, "H4": 0.64, "H5": 0.62, "H6": 0.67, "O1": -0.51, "O2": -1.25, "O3": -1.24, "O4": -1.23, "O5": -0.48}, "mean_basin_volumes_Å3": {"C": 9.2, "H": 3.7, "O": 16.5, "N": 6.5, "Cl": 28.7}}, "structure": {"cell": {"a": 7.098, "b": 7.848, "c": 8.328, "alpha": 116.76, "beta": 96.64, "gamma": 93.1}, "sites": [["C", "2i", 0.008, 0.0882, 0.3137], ["C", "2i", 0.0805, 0.4091, 0.6574], ["C", "2i", 0.0964, 0.7052, 0.4017], ["C", "2i", 0.1277, 0.8675, 0.5718], ["C", "2i", 0.1811, 0.205, 0.3775], ["C", "2i", 0.2225, 0.3626, 0.5485], ["C", "2i", 0.2559, 0.6593, 0.2928], ["H", "2i", 0.0185, 0.0343, 0.82], ["H", "2i", 0.2619, 0.9587, 0.6146], ["H", "2i", 0.3601, 0.4491, 0.5946], ["H", "2i", 0.3699, 0.3507, 0.9976], ["H", "2i", 0.3995, 0.1416, 0.9437], ["H", "2i", 0.4518, 0.7765, 0.2168], ["O", "2i", 0.2799, 0.0476, 0.0984], ["O", "2i", 0.297, 0.4959, 0.211], ["O", "2i", 0.3476, 0.812, 0.2985], ["O", "2i", 0.3899, 0.2318, 0.8936], ["O", "2i", 0.4918, 0.2363, 0.329], ["N", "2i", 0.328, 0.1606, 0.261], ["Cl", "2i", 0.1344, 0.6078, 0.8683]], "relaxed_in": "r²SCAN+rVV10", "starting_structure": "a measured one from the Crystallography Open Database"}, "ground_state": {"method": "r²SCAN+rVV10", "program": "our DFT code", "energy_above_hull_meV_per_atom": 365, "magnetic_order": "none"}, "notes_on_the_results": {"notes": ["The remaining notes are on the crystal's structure and ground state.", "Its volume ends 6% smaller than in the measured structure from which it began. The calculation leaves out thermal and zero-point expansion."]}, "run_times": {"this_property": ["Our DFT code, r²SCAN+rVV10 single point with Bader charges (40 atoms, 120 k-points): 25 s on 16 vCPUs (AMD EPYC)."]}}